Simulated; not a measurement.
{"formula": "NiV2O6", "space_group": "C2/c", "property": "dielectric response", "method": {"name": "r²SCAN+U (U = 2.4 eV on Ni and 1 eV on V) finite displacements for the vibrations and the Born charges, by forces and Berry phases, and HSE06 perturbation theory for the electronic permittivity, at 0 K, in its magnetic order", "program": "dft", "known_error": "In our tests of this method on magnetic insulators in which HSE06 gave a value, most of them with a U, the electronic permittivity was typically 5% from the measured one (12 crystals, whose mean errors reached 10%), and the static one typically 7% (15, many measured at room temperature, whose mean errors reached 21%)."}, "notes": ["Perturbation theory here doesn't take r²SCAN with spin, so the electronic permittivity is HSE06's, on the same structure.", "The indices and the reflectance, at normal incidence, hold well below the gap and above the vibrations, and the polarisability is by Clausius and Mossotti's relation. A single permittivity is a mean over directions, and the single index and the reflectance follow from the mean electronic permittivity. The principal indices are listed lowest first, and the birefringence is their spread.", "Tensors have x along a and y in the plane of a and b, and a Born tensor is that of the atom at its site's listed position, with a row for each direction of the field. An element's sites are numbered in the structure's order.", "The listed frequencies are harmonic, at Γ and transverse, with each degenerate set given once. Stability away from Γ wasn't calculated.", "The remaining notes are on the crystal's structure and ground state.", "In our tests on oxides of divalent Mn or Ni, the gap in r²SCAN with a U was mostly too narrow, by up to 1.8 eV.", "r²SCAN+U can choose the wrong magnetic order, or give one to a crystal that really has none."], "caution": "The crystal's structure or ground state is in some doubt; see the notes after the results.", "values": {"static_permittivity": 8.51, "electronic_permittivity": 4.09, "ionic_permittivity": 4.43, "refractive_index": 2.02, "principal_refractive_indices": [1.982, 2.009, 2.072], "birefringence": 0.09, "reflectance_below_the_gap": 0.114, "electronic_polarisability_Å3_per_formula_unit": 14.3, "static_permittivity_tensor": [[7.26, 0, -0.96], [0, 7.12, 0], [-0.96, 0, 11.2]], "electronic_permittivity_tensor": [[3.97, 0, -0.12], [0, 4.03, 0], [-0.12, 0, 4.25]], "born_charges_e": [{"site": "Ni", "mean": 2.57, "tensor": [[2.86, 0, 0.33], [0, 2.6, 0], [0.24, 0, 2.24]]}, {"site": "V", "mean": 4.51, "tensor": [[3.88, 0.65, -0.7], [0.09, 4.12, -0.18], [-0.61, 0.38, 5.51]]}, {"site": "O1", "mean": -1.74, "tensor": [[-2.75, -0.45, -0.79], [-0.49, -0.99, 0.25], [-0.68, -0.07, -1.49]]}, {"site": "O2", "mean": -2.37, "tensor": [[-1.31, -0.82, 1.27], [-0.61, -1.48, 1.52], [1.22, 2.21, -4.32]]}, {"site": "O3", "mean": -1.68, "tensor": [[-1.25, -1.33, 0.06], [-0.85, -2.95, 0.03], [-0.05, -0.37, -0.83]]}], "infrared_active_frequencies_cm-1": [79, 127, 171, 178, 202, 217, 218, 244, 277, 287, 290, 325, 338, 342, 378, 419, 503, 600, 671, 791, 830, 910, 956, 972], "permittivity_that_each_adds": [0.23, 0.21, 0.13, 0.15, 0.0, 0.05, 0.13, 0.02, 0.42, 0.03, 0.15, 0.38, 0.02, 0.0, 0.0, 0.16, 0.03, 0.0, 1.48, 0.07, 0.38, 0.27, 0.07, 0.03], "other_optical_frequencies_cm-1": [84, 92, 128, 145, 148, 169, 180, 197, 231, 249, 270, 281, 290, 296, 312, 356, 362, 389, 391, 550, 600, 678, 814, 879, 919, 953, 964], "highest_polar_longitudinal_frequency_cm-1": 1044}, "structure": {"cell": {"a": 9.902, "b": 8.893, "c": 5.742, "beta": 110.99}, "sites": [["Ni", "4e", 0, 0.0833, 0.25], ["V", "8f", 0.2039, 0.4078, 0.2427], ["O", "8f", 0.1138, 0.0809, 0.6392], ["O", "8f", 0.1386, 0.4896, 0.9436], ["O", "8f", 0.1466, 0.2331, 0.2248]], "relaxed_in": "r²SCAN+U (U = 2.4 eV on Ni and 1 eV on V)", "starting_structure": "a calculated one from the Materials Project"}, "ground_state": {"method": "r²SCAN+U", "program": "dft", "energy_above_hull_meV_per_atom": 1, "magnetic_order": "ferromagnetic", "kind_of_order_is_decided_in_this_method": false}, "notes_on_the_results": {"notes": ["Of the 4.43 that the ions add to the mean permittivity, 1.48 comes from the vibration at 671 cm⁻¹ (kinetic energy 80% O and 20% V), 0.42 from that at 277 cm⁻¹ (41% O, 38% Ni and 21% V) and 0.38 from that at 830 cm⁻¹ (69% O and 31% V). The lowest vibration that adds 0.1 or more is at 79 cm⁻¹ (82% O and 10% Ni), and adds 0.23. The polar vibrations' mean frequency, weighted by what each adds and taken over inverse squares, is 235 cm⁻¹.", "The lowest optical vibration's kinetic energy is 82% O and 10% Ni, and the highest one's 77% O and 23% V.", "The structure's symmetry forbids piezoelectricity.", "For comparison, the crystal was relaxed again and calculated wholly in PBEsol, with a U of 6.2 eV on Ni and 2.4 eV on V. Its volume there is 0.7% larger. Its gap on the k-mesh is then 2.79 eV. That gives a mean electronic permittivity of 4.52 and a static one of 9.17, with the lowest vibration at 75 cm⁻¹. That relaxation, and any run in PBEsol with phonons or Berry phases, count in this record's times, but not in its values.", "The remaining notes are on the crystal's structure and ground state.", "The magnetic order is undecided, since the lowest states are too close to rank with confidence.", "The gap depends on the order: in r²SCAN+U and on the same k-points, another state, with opposed spins and no net moment, has a gap that is 0.08 eV wider."]}, "run_times": {"this_property": ["r²SCAN+U finite-difference Γ-point phonons with their ground state (18 atoms, 60 k-points, spin-polarised): 4.7 min on 16 vCPUs (AMD EPYC).", "r²SCAN+U single point with Berry-phase polarisation, 12 runs (18 atoms, 5×5×5 k-mesh, spin-polarised): 82 s to 4.5 min each on 4 vCPUs, summing to 29 min.", "r²SCAN+U single point with Berry-phase polarisation, 12 runs (18 atoms, 5×5×5 k-mesh, spin-polarised): 23 to 72 s each on 16 vCPUs, summing to 7.9 min.", "r²SCAN+U single point with Berry-phase polarisation, 4 runs (18 atoms, 5×5×5 k-mesh, spin-polarised): 4 s each on one H100 GPU, summing to 17 s.", "HSE06 single point (18 atoms, 18 k-points, spin-polarised): 25 s on 16 vCPUs (AMD EPYC).", "HSE06 DFPT permittivity and Born charges with their ground state (18 atoms, 18 k-points, further k-points of its own for the field's response, spin-polarised): 5.4 min on 32 vCPUs (AMD EPYC).", "PBEsol+U single point, 2 runs (18 atoms, spin-polarised): 11 s (36 k-points) and 36 s (168 k-points) on 4 vCPUs (Intel Xeon).", "PBEsol+U relaxation (18 atoms, 36 k-points, spin-polarised, 5 steps): 13 s on 4 vCPUs (AMD EPYC 9R45).", "PBEsol+U single point with band energies (18 atoms, 168 k-points, bands at 108 k-points, spin-polarised): 4 s on one H100 GPU.", "PBEsol+U single point with band energies (18 atoms, 168 k-points, bands at 45 k-points, spin-polarised): 56 s on 4 vCPUs (Intel Xeon Platinum 8488C).", "PBEsol+U DFPT Γ-point phonons, permittivity and Born charges with their ground state (18 atoms, 60 k-points, further k-points of its own for the field's response, spin-polarised): 5.5 min on 4 vCPUs (Intel Xeon 6975P-C).", "Together these used 8.8 vCPU-hours and 20 s of an H100."]}}